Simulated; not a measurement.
{"material": "amorphous SiO₂/largely crystalline HfO₂ with an oxide layer of 75% Ti and 25% Bi", "family": "dipole layers between amorphous silica and largely crystalline hafnia", "design": {"dopant": "Ti", "codopant": "Bi", "share": 25}, "added_cations_1e14_per_cm2": {"Bi": 1.81, "Ti": 5.44}, "method": "Learned potentials made this structure. NEP89 quenched the two films, and PET-MAD relaxed them, and then, with every mass set to 25 u, melted the middle of the stack at 5000 K, held it at 3200 K for 4.5 ps, cooled it to 1400 K in 9 ps and then to 100 K, and relaxed it. r²SCAN at 500 eV (PAW, Γ point, dipole correction) then relaxed it for up to 12 steps, towards 0.12 eV/Å. Atoms tagged 0 stayed where the potentials put them, and those tagged 2 moved as one body. The undoped stacks' and crystalline oxides' values were calculated beforehand in the DFT code, with the same PAW files. A threshold shift is the vacuum step of a blank, which is the same stack with a layer of HfO₂, less this stack's.", "check_against_measurements": "This method missed its check: for six elements, differences between mean shifts were 0.32 V off, where 0.25 was allowed and predicting no change gives 0.44. That supports a large change's direction, and not its size. The other quantities are unchecked. No measured shift was compared for Bi. Measured with Ti alone, in other stacks: about +0.25 V for 1 nm of its oxide (Maeng et al., Applied Physics Letters 96, 082905, 2010).", "limits": "There is no silicon channel, gate metal or fixed charge, and the layer was put at the interface by hand. The potentials have no explicit long-range electrostatics. PET-MAD's energies favour large dipoles more than r²SCAN's do, so it probably exaggerates differences between layers. The slab's free faces can set its gap. The melt's height is fixed by an assumed volume for each oxide, which the added thickness mostly repeats.", "note": "This is one small glass. Its step scatters from glass to glass by 0.6 to 1.2 V, depending on the layer, so only the mean of many is a prediction. A state's shares are as the DFT code divides it among the atoms, and another division would give other shares.", "zero_of_the_shifts": "The blank only adds HfO₂ to HfO₂, which should shift nothing, yet its vacuum step lies 0.26 ± 0.05 V from that of the stack with no layer, for an unknown cause. So the zero of these shifts is unsure by about that much, and those from the blank were mostly more negative than the measured ones.", "threshold_shift_of_all_cells_V": {"mean": -0.28, "standard_error": 0.057, "cells": 126, "mean_from_the_stack_with_no_layer": -0.018}, "r2SCAN": {"vacuum_step_hafnia_less_silica_eV": 0.061, "slab_gap_eV": 2.81, "highest_filled_state_shares": {"O": 0.94, "Si": 0.0, "Hf": 0.05, "Bi": 0.0, "Ti": 0.01}, "lowest_empty_state_shares": {"O": 0.21, "Si": 0.01, "Hf": 0.02, "Bi": 0.0, "Ti": 0.76}, "threshold_shift_V": -1.646, "largest_force_left_eV_per_angstrom": 0.108, "dopants": {"Bi": {"effective_coordination_number": 3.24, "oxygen_bond_angstrom": 2.123, "share_of_its_oxygens_on_Si": 0.57, "share_of_its_oxygens_on_Hf": 0.29}, "Ti": {"effective_coordination_number": 4.37, "oxygen_bond_angstrom": 1.872, "share_of_its_oxygens_on_Si": 0.32, "share_of_its_oxygens_on_Hf": 0.55}}, "Si_O_Si_bridges": 42, "oxygens_on_one_Si": 12, "O_O_bonds": 0}, "structure_from_the_learned_potentials": {"cell_angstrom": [10.5, 10.5, 29.0], "elements": "O O Si O O O O Si O O O Si O O O Si O Si Si O O O O O O O Si O Si Si O O O Si O O Si O Si O Si O O O O Si O O Si O Si O O O O Si O O Si O O Si Si O O Si Si O Si Si O O O Hf O Hf O Hf Hf Hf Hf Hf O O O O O Hf O O O O O O O Hf O Hf O Hf O Hf O O Hf O Hf O Hf O O O Hf O O O O Hf O O O O O Hf O Hf Hf O O O Hf O Hf O O O O Hf O Hf O O O O Bi O O O O O O Ti O Ti O O Bi O O O Ti Ti Ti Ti O O O", "tags": "01110110011110011111010011011001010100000110011000001100011110110000110111122212122222121112121122212221112212111122212212121121121111112222212111111111111111111111111", "positions_angstrom": [[8.967, 6.445, 8.227], [10.182, 4.096, 12.838], [3.278, 3.589, 11.681], [4.855, 6.67, 9.914], [9.405, 0.626, 8.113], [9.186, 6.835, 12.286], [9.283, 4.765, 10.376], [9.169, 3.607, 6.358], [5.308, 5.463, 5.4], [3.872, 7.532, 12.366], [7.477, 8.55, 13.032], [7.689, 7.369, 11.933], [1.032, 8.094, 10.828], [7.286, 8.563, 7.991], [1.901, 3.538, 7.64], [7.074, 8.696, 14.608], [7.877, 4.503, 12.798], [2.099, 4.343, 9.039], [9.726, 10.279, 9.436], [2.906, 9.552, 9.787], [4.008, 9.13, 7.48], [3.708, 4.588, 9.028], [6.119, 5.39, 7.832], [0.86, 5.498, 8.9], [6.17, 0.81, 11.406], [6.6, 10.207, 14.88], [3.455, 10.267, 8.475], [9.554, 6.028, 14.712], [1.681, 9.558, 10.83], [6.698, 5.622, 6.28], [3.082, 10.198, 5.318], [9.732, 8.738, 8.974], [2.336, 0.606, 7.652], [7.576, 1.347, 10.728], [7.866, 4.524, 5.933], [0.575, 0.122, 10.258], [9.377, 0.523, 6.486], [7.292, 7.122, 5.924], [1.704, 3.716, 6.038], [3.676, 7.601, 5.184], [1.979, 0.696, 6.057], [2.278, 9.923, 12.301], [6.318, 6.481, 12.062], [3.804, 6.419, 7.364], [4.608, 0.813, 8.998], [3.149, 2.318, 14.648], [6.722, 2.225, 9.607], [8.884, 2.026, 6.034], [8.414, 7.812, 8.902], [9.402, 3.874, 7.943], [4.685, 5.792, 8.555], [0.396, 0.261, 5.909], [1.985, 3.775, 10.605], [2.366, 4.599, 18.117], [2.661, 4.949, 5.475], [9.754, 5.168, 8.848], [0.123, 4.007, 5.676], [8.603, 2.364, 11.46], [9.072, 4.689, 13.958], [4.034, 5.018, 11.835], [7.739, 7.698, 10.35], [7.172, 8.71, 6.357], [8.964, 3.9, 11.711], [4.254, 2.531, 10.964], [8.358, 9.813, 5.988], [4.127, 9.036, 5.863], [3.829, 6.07, 5.781], [2.122, 2.226, 5.481], [4.784, 6.441, 11.55], [5.302, 1.595, 10.212], [5.762, 9.239, 5.691], [8.453, 0.059, 10.388], [7.388, 5.983, 16.608], [6.977, 3.127, 18.469], [0.43, 4.765, 16.677], [3.8, 9.391, 22.281], [0.299, 5.51, 23.761], [2.048, 1.555, 23.384], [4.921, 10.315, 15.996], [7.296, 4.147, 22.291], [5.442, 5.873, 19.64], [2.049, 6.807, 23.389], [9.039, 5.558, 21.809], [7.301, 7.955, 23.816], [9.036, 0.307, 21.798], [0.298, 7.953, 23.812], [3.751, 10.043, 20.002], [0.298, 4.144, 22.286], [7.203, 9.688, 20.199], [0.643, 7.521, 16.324], [7.273, 4.377, 20.136], [5.551, 8.277, 22.0], [5.327, 2.168, 19.277], [2.047, 5.556, 21.806], [0.279, 6.86, 19.964], [0.31, 8.171, 18.43], [7.296, 2.702, 23.813], [7.298, 9.393, 22.281], [9.045, 3.031, 21.997], [9.074, 5.63, 19.721], [9.048, 8.277, 21.997], [0.297, 9.392, 22.282], [7.293, 0.26, 23.755], [5.652, 4.694, 14.978], [7.372, 7.831, 17.738], [0.393, 9.522, 20.122], [9.044, 1.556, 23.383], [5.547, 3.03, 22.0], [1.915, 0.391, 19.59], [5.55, 5.559, 21.807], [2.317, 2.215, 18.837], [5.366, 4.507, 18.025], [0.572, 3.207, 18.325], [3.526, 9.254, 14.961], [3.8, 0.257, 23.754], [2.05, 3.028, 21.994], [0.299, 2.7, 23.806], [9.016, 0.145, 19.669], [5.546, 0.308, 21.796], [3.799, 7.952, 23.811], [7.383, 6.881, 19.55], [2.049, 8.278, 21.997], [2.108, 7.12, 18.172], [5.55, 6.806, 23.394], [5.477, 7.011, 17.829], [3.953, 2.965, 17.862], [5.546, 1.553, 23.384], [0.096, 1.866, 16.835], [3.834, 4.441, 20.192], [0.29, 0.26, 23.754], [5.576, 0.169, 19.362], [7.717, 1.373, 18.908], [2.322, 5.864, 19.822], [9.024, 9.2, 18.231], [0.276, 4.314, 20.057], [0.034, 1.533, 19.518], [7.295, 5.51, 23.771], [9.047, 6.808, 23.393], [3.795, 2.7, 23.813], [3.798, 4.144, 22.288], [2.045, 0.305, 21.801], [3.232, 3.257, 15.96], [3.798, 5.51, 23.763], [3.89, 6.995, 20.086], [6.47, 2.793, 14.671], [6.296, 2.453, 16.684], [9.349, 6.68, 17.896], [4.568, 1.486, 14.62], [4.11, 0.89, 17.433], [8.911, 4.056, 18.136], [2.903, 3.077, 13.176], [1.984, 5.945, 16.773], [1.194, 7.683, 13.678], [10.176, 8.047, 14.971], [10.472, 9.821, 15.094], [1.396, 10.0, 17.767], [0.731, 6.434, 11.964], [3.488, 6.143, 15.868], [2.001, 1.211, 14.908], [5.889, 7.703, 15.159], [0.915, 0.478, 16.163], [5.403, 6.099, 16.084], [2.842, 8.624, 13.461], [9.079, 5.205, 16.592], [6.071, 9.587, 17.629], [8.633, 3.804, 15.239], [8.35, 8.299, 15.572]]}, "structure_after_r2SCAN": {"cell_angstrom": [10.5, 10.5, 29.0], "elements": "O O Si O O O O Si O O O Si O O O Si O Si Si O O O O O O O Si O Si Si O O O Si O O Si O Si O Si O O O O Si O O Si O Si O O O O Si O O Si O O Si Si O O Si Si O Si Si O O O Hf O Hf O Hf Hf Hf Hf Hf O O O O O Hf O O O O O O O Hf O Hf O Hf O Hf O O Hf O Hf O Hf O O O Hf O O O O Hf O O O O O Hf O Hf Hf O O O Hf O Hf O O O O Hf O Hf O O O O Bi O O O O O O Ti O Ti O O Bi O O O Ti Ti Ti Ti O O O", "tags": "01110110011110011111010011011001010100000110011000001100011110110000110111122212122222121112121122212221112212111122212212121121121111112222212111111111111111111111111", "positions_angstrom": [[8.967, 6.445, 8.227], [10.05, 4.046, 12.834], [3.193, 3.591, 11.653], [4.817, 6.678, 9.9], [9.405, 0.626, 8.113], [9.145, 7.029, 12.312], [9.296, 4.781, 10.363], [9.169, 3.607, 6.358], [5.308, 5.463, 5.4], [3.786, 7.509, 12.318], [7.271, 8.608, 12.901], [7.598, 7.384, 11.893], [1.058, 8.025, 10.749], [7.286, 8.563, 7.991], [1.901, 3.538, 7.64], [6.703, 8.648, 14.438], [7.746, 4.419, 12.565], [2.094, 4.352, 9.024], [9.701, 10.264, 9.438], [2.887, 9.574, 9.786], [4.008, 9.13, 7.48], [3.705, 4.582, 9.011], [6.119, 5.39, 7.832], [0.86, 5.498, 8.9], [6.152, 0.82, 11.406], [6.205, 10.14, 14.701], [3.455, 10.267, 8.475], [9.152, 5.981, 14.552], [1.657, 9.509, 10.824], [6.698, 5.622, 6.28], [3.082, 10.198, 5.318], [9.73, 8.727, 8.966], [2.336, 0.606, 7.652], [7.547, 1.315, 10.677], [7.866, 4.524, 5.933], [0.532, 0.082, 10.286], [9.377, 0.523, 6.486], [7.292, 7.122, 5.924], [1.704, 3.716, 6.038], [3.676, 7.601, 5.184], [1.979, 0.696, 6.057], [2.212, 9.861, 12.307], [6.262, 6.448, 12.035], [3.804, 6.419, 7.364], [4.608, 0.813, 8.998], [2.818, 2.348, 14.561], [6.675, 2.237, 9.604], [8.884, 2.026, 6.034], [8.414, 7.812, 8.902], [9.402, 3.874, 7.943], [4.685, 5.792, 8.555], [0.396, 0.261, 5.909], [1.938, 3.748, 10.549], [1.922, 4.612, 17.893], [2.661, 4.949, 5.475], [9.754, 5.168, 8.848], [0.123, 4.007, 5.676], [8.681, 2.288, 11.303], [8.816, 4.59, 13.837], [3.975, 5.002, 11.787], [7.688, 7.629, 10.303], [7.172, 8.71, 6.357], [8.942, 3.828, 11.618], [4.202, 2.508, 11.006], [8.358, 9.813, 5.988], [4.127, 9.036, 5.863], [3.829, 6.07, 5.781], [2.122, 2.226, 5.481], [4.721, 6.431, 11.537], [5.263, 1.605, 10.23], [5.762, 9.239, 5.691], [8.367, -0.009, 10.322], [6.991, 5.928, 16.4], [6.607, 3.055, 18.164], [0.046, 4.726, 16.406], [3.394, 9.325, 22.005], [-0.108, 5.444, 23.484], [1.641, 1.488, 23.108], [4.634, 10.505, 15.932], [6.889, 4.081, 22.015], [5.073, 5.818, 19.36], [1.642, 6.741, 23.113], [8.632, 5.491, 21.533], [6.894, 7.889, 23.539], [8.63, 0.24, 21.521], [-0.108, 7.886, 23.535], [3.348, 9.966, 19.783], [-0.109, 4.078, 22.01], [6.799, 9.591, 19.936], [0.191, 7.529, 16.062], [6.881, 4.319, 19.851], [5.144, 8.21, 21.724], [4.977, 2.206, 19.092], [1.64, 5.49, 21.529], [-0.103, 6.815, 19.704], [-0.086, 8.149, 18.168], [6.889, 2.636, 23.537], [6.891, 9.327, 22.005], [8.638, 2.964, 21.721], [8.673, 5.568, 19.477], [8.641, 8.211, 21.721], [-0.11, 9.326, 22.006], [6.886, 0.194, 23.479], [5.305, 4.561, 14.783], [6.973, 7.824, 17.52], [0.008, 9.478, 19.843], [8.637, 1.49, 23.107], [5.14, 2.964, 21.723], [1.543, 0.332, 19.302], [5.143, 5.493, 21.531], [1.848, 2.227, 18.745], [5.03, 4.452, 17.707], [0.128, 3.141, 18.071], [3.294, 9.296, 14.973], [3.393, 0.191, 23.478], [1.643, 2.961, 21.718], [-0.108, 2.634, 23.53], [8.602, 0.081, 19.418], [5.139, 0.241, 21.519], [3.392, 7.885, 23.535], [6.981, 6.825, 19.3], [1.642, 8.211, 21.721], [1.709, 7.12, 17.888], [5.143, 6.74, 23.117], [5.075, 6.975, 17.557], [3.493, 3.028, 17.875], [5.139, 1.487, 23.108], [-0.298, 1.82, 16.532], [3.44, 4.344, 19.84], [-0.117, 0.193, 23.478], [5.178, 0.179, 19.204], [7.27, 1.325, 18.758], [1.894, 5.871, 19.556], [8.628, 9.162, 17.971], [-0.155, 4.253, 19.798], [-0.417, 1.461, 19.18], [6.888, 5.444, 23.495], [8.64, 6.741, 23.117], [3.388, 2.633, 23.537], [3.392, 4.077, 22.012], [1.638, 0.238, 21.525], [2.833, 3.221, 15.909], [3.391, 5.443, 23.487], [3.508, 6.914, 19.82], [6.19, 2.704, 14.432], [6.049, 2.13, 16.408], [8.956, 6.647, 17.675], [4.234, 1.535, 14.473], [3.69, 0.904, 17.433], [8.528, 4.006, 17.882], [2.654, 3.151, 13.106], [1.586, 5.912, 16.511], [1.082, 7.636, 13.626], [9.77, 8.042, 14.68], [10.067, 9.808, 14.746], [0.995, 9.971, 17.477], [0.671, 6.424, 11.947], [3.096, 6.096, 15.596], [1.676, 1.208, 14.707], [5.572, 7.538, 14.837], [0.52, 0.433, 15.876], [5.037, 6.006, 15.854], [2.744, 8.558, 13.476], [8.699, 5.237, 16.394], [5.702, 9.584, 17.457], [8.266, 3.729, 15.071], [7.965, 8.259, 15.43]]}, "run_times": ["melt and quench of 2 cells with the learned potential PET-MAD, 64 runs (167 atoms): 2,158 to 6,281 s each on 4 vCPUs (AMD EPYC, Intel Xeon).", "r²SCAN relaxation, 128 runs (167 atoms): 103 to 1,185 s each on 16 vCPUs (AMD EPYC, Intel Xeon).", "HSE06 single point, 4 runs (167 atoms): 488 to 725 s each on 16 vCPUs (AMD EPYC, Intel Xeon)."]}